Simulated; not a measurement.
{"formula": "Pr3Cu3Sb4", "space_group": "I-43d", "property": "refractive index and optical absorption", "method": {"name": "r²SCAN by independent particles, moved to HSE06's gap, without excitons, local fields, phonons or spin–orbit coupling", "program": "our DFT code"}, "notes": ["If p, d or f levels of Sb form a band edge, spin–orbit coupling mixes them, which can brighten a weak or forbidden transition, though not one that parity forbids. The 4f electrons of Pr are held in the core, so every transition from or to them is missing, and the real crystal can absorb light below these onsets.", "The remaining notes are on the crystal's structure and ground state.", "Pr is calculated as trivalent, with its 4f electrons held in the core, so their moment and levels are left out. Its PAW file is pslibrary's, regenerated with an added f projector that was set by agreement with VASP.", "The ground state's values with spin–orbit coupling are our DFT code's without it, plus the changes that VASP finds in r²SCAN, since our DFT code can't add it with our PAW files that hold 4f electrons in the core."], "caution": "Some of these results are doubtful; see the notes after them.", "structure": {"cell": {"a": 9.803}, "sites": [["Pr", "12a", 0.375, 0, 0.25], ["Cu", "12b", 0.875, 0, 0.25], ["Sb", "16c", 0.0783, 0.0783, 0.0783]], "relaxed_in": "r²SCAN", "starting_structure": "a calculated one from the Materials Project"}, "values": {"refractive_index_at_long_wavelengths": 4.67, "electronic_permittivity": 21.8, "refractive_index_at_589_nm": 5.01, "abbe_number": null, "onset_of_direct_absorption_at_1_per_μm_eV": 0.73, "onset_above_band_gap_eV": 0.27, "onset_of_direct_absorption_at_10_per_μm_eV": 1.32, "direct_absorption_at_589_nm_per_μm": 63, "efficiency_of_an_ideal_solar_cell_0.5_μm_thick_by_direct_absorption_percent": 10.8}, "ground_state": {"method": "r²SCAN", "program": "our DFT code", "energy_above_hull_meV_per_atom": 4, "magnetic_order_without_4f_moments": "none"}, "notes_on_the_results": {"notes": ["Every transition is moved up by 0.15 eV, which makes the least direct gap 0.53 eV, as in HSE06. The band gap in HSE06 is 0.45 eV, and without phonons nothing is absorbed between the two.", "The transition across r²SCAN's least direct gap, at Γ, is weak: its Kane energy 2|p|²/m is 0.22 eV, as a mean over polarisations. Several states lie at each end, and the Kane energy is summed over those at one end. The first transition at that point whose mean Kane energy is 1 eV or more lies 0.70 eV higher.", "Up to 8 eV, the mean ε₂, smoothed, has a peak of 29 at 2.1 eV.", "Light of 589 nm lies above the direct gap, so the index there is the real part of a complex one, which we haven't tested and which can change fast with the wavelength. The index doesn't rise from 656 nm to 486, where it is 5.54 and 4.05, so it has no Abbe number.", "Sunlight (AM1.5G) offers 66.8 mA/cm² above the band gap of 0.45 eV, of which a film 500 nm thick on a mirror, with no reflection at its front, absorbs 59.2 by direct transitions. With only the radiative loss of a perfect absorber with that gap, a film's efficiency would be 10.8%.", "Spin–orbit coupling, which is left out, narrows the least direct gap by an estimated 0.07 eV, and may move the onsets by as much.", "The onsets share the error of HSE06's gap. We have no test on a narrow gap among heavy atoms with 4f electrons in the core, and in our tests on 56 compounds of Tl, Pb or Bi, HSE06 without spin–orbit coupling missed the measured gap by 0.5 eV on average, and was usually too wide.", "The remaining notes are on the crystal's structure and ground state.", "The ground state's band edges weren't searched for again with spin–orbit coupling, so its gap with that may be too wide.", "Without spin–orbit coupling, a narrow gap in r²SCAN of a compound of Sb, Te, Hg or Tl can be too wide as well as too narrow."], "on_the_method": {"known_error": "We have no test with 4f electrons held in the core, and in our tests on 54 other crystals with direct gaps over 1.2 eV, it missed the refractive index measured below the gap by 3% on average."}}, "run_times": {"this_property": ["Our DFT code, HSE06 single point with band energies (20 atoms, 32 k-points, bands at 1 k-point): 4.8 min on 16 vCPUs (AMD EPYC).", "Our DFT code, r²SCAN single point with independent-particle optics, 2 runs (20 atoms, 5×5×5 k-mesh): 79 s (1 k-point for the optics, 55 empty bands) and 16 min (117 empty bands) on 4 vCPUs (AMD EPYC).", "Together these used 2.4 vCPU-hours."]}}